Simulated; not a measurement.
{"formula": "LaMg2AuGa", "space_group": "I4mm", "property": "Mössbauer parameters", "of": {"nucleus": "197Au"}, "method": {"name": "r²SCAN", "program": "dft", "known_error": "Those of linear gold(I) were 11 to 38% too small, and those of square-planar gold(III) up to 1.9 mm/s off, most of all where the measured one is near zero."}, "notes": ["Spin–orbit coupling is left out, which can move the gradients at and beside Au. In our tests it moved some heavy elements' by next to nothing, and Bi's in Bi₂Se₃ by over half.", "The line was fitted to shifts from −1.47 to +2.45 mm/s, so one outside that range may be further off."], "values": {"sites": {"Au": {"isomer_shift_mm_per_s": null, "quadrupole_splitting_mm_per_s": -1.08, "Vzz_1e21_V_per_m2": -10.1, "asymmetry": 0, "Vzz_axis": "along c (towards a neighbouring Ga)"}}}, "structure": {"cell": {"a": 4.424, "c": 11.771}, "sites": [["La", "2a", 0, 0, 0], ["Mg", "4b", 0, 0.5, 0.2414], ["Au", "2a", 0, 0, 0.3788], ["Ga", "2a", 0, 0, 0.5961]], "relaxed_in": "r²SCAN", "starting_structure": "a calculated one from the Open Quantum Materials Database"}, "ground_state": {"method": "r²SCAN", "program": "dft", "energy_above_hull_meV_per_atom": 35, "magnetic_order": "none"}, "notes_on_the_results": {"notes": ["The parameters are for atoms at rest. Velocities are for the γ ray of 77.3 keV. The splitting has the sign of eQVzz, for the ground level's tabulated quadrupole moment Q of +547 mb (Stone, IAEA, INDC(NDS)-0833, 2021).", "At Au the isomer shift comes out as +5.43 mm/s.", "By Löwdin's projections in the DFT code, Au's d orbitals hold 9.71 electrons, and dxy + dx²−y² − (dxz + dyz)/2 − dz² is +0.03, with z along the axis of Vzz. These counts move charge from anions to cations, so they compare only between sites with like neighbours, and to about 0.03 electron. A positive imbalance makes Vzz more positive, but uneven p orbitals, which aren't counted, often outweigh it.", "The isomer shift is against a source in Pt, from the density at the nucleus by a straight line that is fitted to the measured shifts of 12 sites. It misses those by nearly a fifth of their range, so the shift isn't given as a value."]}, "run_times": {"this_property": ["r²SCAN single point with electric field gradients (5 atoms, 4,000 k-points): 1.9 min on 4 vCPUs (Intel Xeon).", "r²SCAN single point with electric field gradients on a coarser k-mesh as a check (5 atoms, 1,600 k-points): 30 s on 4 vCPUs (Intel Xeon).", "r²SCAN single point (5 atoms, 864 k-points): 22 s on 4 vCPUs (AMD EPYC).", "Together these used 11 vCPU-minutes."]}}